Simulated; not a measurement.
{"material": "amorphous Tm₀.₆Al₀.₄O₀.₉₁N₀.₃₉ on InGaAs₂", "family": "amorphous insulators on silicon, germanium and other cubic channels", "design": {"channel": "InGaAs2", "host": "Tm", "guest": "Al", "share": 0.4, "nitrogen": 0.3}, "what": "one periodic stack of amorphous Tm₀.₆Al₀.₄O₀.₉₁N₀.₃₉ and InGaAs₂(001), with two interfaces", "formula": "Al27Ga24In24Tm40As40N29O69", "method": "A stack is periodic, with two abrupt interfaces on InGaAs₂(001), and has no native oxide, interlayer, hydrogen or fixed charge. Both of the channel's faces end in Ga and In. The insulator has just enough extra anions to take the electrons of the faces' cut bonds. The channel is an unstrained, ordered cell of eight atoms, and not a random alloy. The insulator was melted and quenched between the faces by the learned potential PET-MAD, with every mass set to 25 u, under restraints that keep the channel whole, its back bonds free of anions, the anions apart and the film unpolarised. Then r²SCAN relaxed it for up to about eight steps at one k-point, with the channel's inner planes held, and lined up the two sides by the potentials at their atoms. The insulator's edges are medians over 6 cells of the glass alone, which PET-MAD quenched and r²SCAN relaxed. They are from PBE0 with 1/ε∞ of exact exchange, in one snapshot of PET-MAD's zero-point and 300 K vibrations. The channel's edges are HSE06's at r²SCAN's lattice, with the valence edge raised as spin–orbit coupling raises r²SCAN's. The code is our DFT code, but for the channel's lattice and spin–orbit shift and the glass's ε∞, which are VASP's.", "check_against_measurements": {"summary": "This method failed its check, against internal photoemission from one group on 12 channels and photoemission from seven groups on silicon. Between channels, a change in the insulator's conduction edge over the channel's valence edge was 0.68 eV off (root mean square), where 0.5 was allowed and predicting no change gives 0.70. A change of insulator was 0.69 eV off for electrons, against 0.64, and 0.87 for holes, against 0.92. Without silica, both were about twice as far off as predicting no change. Against internal photoemission, the conduction edges of insulators other than silica lay 0.5 eV too low on silicon, on average, and 0.5 eV too high on germanium. Barriers for holes were 0.7 eV too high on average, and Al₂O₃'s and HfO₂'s on silicon 0.9 to 2.3 eV too high. Nine of the alloy channels weren't compared, SiGe among them. The channel's gap, which the barrier for electrons subtracts, is unchecked, as are the density, the permittivity and the bonds.", "properties": {}}, "known_limit": "Where our DFT code holds a lanthanide's 4f shell in the core, it uses pslibrary's PAW files with an added f projector. That projector was set by agreement with VASP, so a repeat in VASP isn't wholly independent.", "caveats": ["The potential feels no long-range field, and it sets where the ions near the interface end up, and so the interface's dipole. Melting eight pairs again in r²SCAN moved their mean barriers by up to 0.7 eV, and the standard errors leave that out.", "A stack has a gap if r²SCAN gives it over 0.3 eV at its one k-point. The others are averaged in, and the mean is unsound if they are the majority.", "The learned potential treated Tm as Lu. DFT has Tm with its 4f shell in the core, so the edges leave out any 4f levels.", "By our own rule, a cell is partly crystallised if its cations' strongest Bragg peak is over half a perfect crystal's. Glassy ones have 0.15 to 0.4 of it, and some lie between.", "The hybrid's gaps of these glasses can miss those of real films by about 2 eV either way. Silica's is 9.9 eV against a measured 8.9 (Afanas'ev and Stesmans, 2000)."], "this_stack": {"electron_barrier_ev": 2.428, "hole_barrier_ev": 1.231, "r2scan_gap_at_one_k_point_ev": 0.811}, "mean_of_all_stacks": {"electron_barrier_ev": 2.211, "hole_barrier_ev": 1.447, "percent_with_a_gap": 80.0}, "partly_crystallised": false, "strongest_bragg_peak_of_the_cations": 0.186, "mean_atom_of_the_channel_faces": {"bonds_to_insulator_anions": 1.938, "bonds_to_insulator_cations": 0.438, "bonds_along_the_face": 0.0, "share_with_under_four_bonds": 0.188}, "largest_force_left_ev_angstrom": 0.121, "quench_ps": 13.8, "structure_from_learned_potential": {"lattice_angstrom": [[11.782, 0.0, 0.0], [0.0, 11.782, 0.0], [0.0, 0.0, 32.016]], "sites_fractional": [["Ga", 0.0094, 0.9914, 0.4439], ["In", 0.2298, 0.2266, 0.4585], ["Ga", 0.9277, 0.5221, 0.46], ["In", 0.2736, 0.7662, 0.4715], ["Ga", 0.5036, 0.9698, 0.4636], ["In", 0.745, 0.2894, 0.4598], ["Ga", 0.4765, 0.4973, 0.4586], ["In", 0.7973, 0.8088, 0.4694], ["As", 0.1055, 0.3859, 0.4206], ["As", 0.3913, 0.1174, 0.4169], ["As", 0.1304, 0.8544, 0.4116], ["As", 0.3806, 0.6373, 0.414], ["As", 0.5991, 0.3794, 0.4116], ["As", 0.8776, 0.147, 0.4124], ["As", 0.6279, 0.8695, 0.4173], ["As", 0.8633, 0.6573, 0.4099], ["Ga", 0.0043, 0.2586, 0.3686], ["In", 0.2523, 0.0, 0.3685], ["Ga", 0.0034, 0.7479, 0.3656], ["In", 0.2473, 0.5011, 0.3708], ["Ga", 0.495, 0.2423, 0.3672], ["In", 0.7492, 0.0052, 0.3693], ["Ga", 0.5031, 0.7503, 0.3686], ["In", 0.7476, 0.5014, 0.3677], ["As", 0.1151, 0.125, 0.322], ["As", 0.385, 0.375, 0.322], ["As", 0.1151, 0.625, 0.322], ["As", 0.385, 0.875, 0.322], ["As", 0.6151, 0.125, 0.322], ["As", 0.885, 0.375, 0.322], ["As", 0.6151, 0.625, 0.322], ["As", 0.885, 0.875, 0.322], ["Ga", 0.0, 0.0, 0.276], ["In", 0.25, 0.25, 0.276], ["Ga", 0.0, 0.5, 0.276], ["In", 0.25, 0.75, 0.276], ["Ga", 0.5, 0.0, 0.276], ["In", 0.75, 0.25, 0.276], ["Ga", 0.5, 0.5, 0.276], ["In", 0.75, 0.75, 0.276], ["As", 0.1151, 0.375, 0.23], ["As", 0.385, 0.125, 0.23], ["As", 0.1151, 0.875, 0.23], ["As", 0.385, 0.625, 0.23], ["As", 0.6151, 0.375, 0.23], ["As", 0.885, 0.125, 0.23], ["As", 0.6151, 0.875, 0.23], ["As", 0.885, 0.625, 0.23], ["Ga", 0.0, 0.25, 0.184], ["In", 0.25, 0.0, 0.184], ["Ga", 0.0, 0.75, 0.184], ["In", 0.25, 0.5, 0.184], ["Ga", 0.5, 0.25, 0.184], ["In", 0.75, 0.0, 0.184], ["Ga", 0.5, 0.75, 0.184], ["In", 0.75, 0.5, 0.184], ["As", 0.1151, 0.125, 0.138], ["As", 0.385, 0.375, 0.138], ["As", 0.1151, 0.625, 0.138], ["As", 0.385, 0.875, 0.138], ["As", 0.6151, 0.125, 0.138], ["As", 0.885, 0.375, 0.138], ["As", 0.6151, 0.625, 0.138], ["As", 0.885, 0.875, 0.138], ["Ga", 0.9953, 0.0044, 0.0896], ["In", 0.2523, 0.2473, 0.0896], ["Ga", 0.9984, 0.5058, 0.0918], ["In", 0.2393, 0.7601, 0.093], ["Ga", 0.4961, 0.0001, 0.0915], ["In", 0.7519, 0.2497, 0.0918], ["Ga", 0.4976, 0.5044, 0.0941], ["In", 0.759, 0.7433, 0.0885], ["As", 0.1172, 0.3848, 0.0474], ["As", 0.3867, 0.1265, 0.0395], ["As", 0.1229, 0.8911, 0.0414], ["As", 0.3616, 0.6126, 0.0533], ["As", 0.6263, 0.3939, 0.0485], ["As", 0.8759, 0.1215, 0.043], ["As", 0.6127, 0.8734, 0.0462], ["As", 0.897, 0.6195, 0.0392], ["Ga", 0.9803, 0.2807, 0.0066], ["In", 0.2648, 0.9931, 0.985], ["Ga", 0.0455, 0.7342, 0.9979], ["In", 0.236, 0.5009, 0.9916], ["Ga", 0.5338, 0.2578, 0.0037], ["In", 0.6662, 0.0665, 0.0072], ["Ga", 0.4563, 0.7676, 0.0138], ["In", 0.7755, 0.4698, 0.9912], ["Tm", 0.8263, 0.4274, 0.8915], ["O", 0.7694, 0.2189, 0.5188], ["Tm", 0.2477, 0.6329, 0.8073], ["Al", 0.1945, 0.8363, 0.731], ["Tm", 0.4862, 0.2199, 0.6329], ["O", 0.3041, 0.4491, 0.7899], ["N", 0.2433, 0.4627, 0.705], ["O", 0.0446, 0.8876, 0.8829], ["Tm", 0.7762, 0.263, 0.6571], ["Al", 0.338, 0.4842, 0.5332], ["N", 0.6264, 0.6485, 0.8563], ["O", 0.1119, 0.7372, 0.8277], ["Tm", 0.9803, 0.9018, 0.5466], ["Tm", 0.1294, 0.6152, 0.7032], ["O", 0.6576, 0.133, 0.6354], ["O", 0.0261, 0.2973, 0.8937], ["O", 0.6064, 0.7643, 0.9414], ["O", 0.8677, 0.2234, 0.7747], ["O", 0.0581, 0.0772, 0.5542], ["Al", 0.5731, 0.5013, 0.8673], ["O", 0.1274, 0.5419, 0.8615], ["Tm", 0.7384, 0.054, 0.8912], ["Al", 0.1178, 0.823, 0.6448], ["O", 0.1002, 0.8914, 0.5975], ["Tm", 0.9436, 0.1463, 0.5073], ["Al", 0.565, 0.618, 0.944], ["O", 0.0652, 0.2104, 0.9652], ["O", 0.3689, 0.1487, 0.9006], ["Al", 0.6991, 0.5609, 0.5164], ["Tm", 0.4507, 0.1488, 0.7446], ["Tm", 0.2006, 0.2316, 0.9192], ["Tm", 0.42, 0.0501, 0.8441], ["O", 0.686, 0.6077, 0.6711], ["Tm", 0.6839, 0.584, 0.7931], ["O", 0.9953, 0.3077, 0.5245], ["N", 0.9258, 0.6213, 0.6855], ["N", 0.154, 0.666, 0.6331], ["Al", 0.0876, 0.3983, 0.8591], ["N", 0.7835, 0.3907, 0.7151], ["Tm", 0.2833, 0.0496, 0.6665], ["Tm", 0.995, 0.5415, 0.6229], ["Tm", 0.7574, 0.9044, 0.7838], ["Tm", 0.1776, 0.2925, 0.6809], ["O", 0.5624, 0.5898, 0.4963], ["Tm", 0.0888, 0.702, 0.9002], ["O", 0.423, 0.5252, 0.577], ["O", 0.9768, 0.8704, 0.6636], ["O", 0.1295, 0.142, 0.6411], ["Al", 0.9349, 0.916, 0.92], ["Tm", 0.7099, 0.8187, 0.5806], ["Tm", 0.3884, 0.7647, 0.6521], ["O", 0.5888, 0.3535, 0.6677], ["O", 0.7901, 0.4589, 0.4866], ["O", 0.5696, 0.5109, 0.7473], ["O", 0.7983, 0.8826, 0.9008], ["Tm", 0.9238, 0.1782, 0.8359], ["Tm", 0.5806, 0.5295, 0.6163], ["Tm", 0.3984, 0.5497, 0.7229], ["O", 0.9582, 0.4067, 0.8289], ["N", 0.0787, 0.0832, 0.8356], ["Tm", 0.9626, 0.074, 0.6209], ["Al", 0.805, 0.5149, 0.68], ["O", 0.9074, 0.0653, 0.9256], ["Tm", 0.0434, 0.9011, 0.804], ["N", 0.2829, 0.6337, 0.5209], ["O", 0.7339, 0.8334, 0.6456], ["Tm", 0.0895, 0.4511, 0.5196], ["O", 0.4342, 0.6474, 0.9707], ["Tm", 0.281, 0.4811, 0.6269], ["N", 0.3207, 0.3031, 0.6362], ["Tm", 0.4564, 0.2296, 0.5126], ["O", 0.9184, 0.9894, 0.7569], ["Tm", 0.2246, 0.2198, 0.587], ["O", 0.4718, 0.0816, 0.6829], ["Tm", 0.1923, 0.7504, 0.5649], ["Al", 0.1877, 0.4239, 0.7558], ["Al", 0.9352, 0.22, 0.931], ["O", 0.9715, 0.7933, 0.9504], ["N", 0.8669, 0.0904, 0.6836], ["Tm", 0.7584, 0.7061, 0.902], ["N", 0.5219, 0.2842, 0.9477], ["O", 0.2136, 0.32, 0.8547], ["O", 0.8574, 0.2144, 0.5991], ["O", 0.272, 0.739, 0.899], ["N", 0.5295, 0.8202, 0.695], ["N", 0.2939, 0.1512, 0.5247], ["O", 0.4636, 0.0005, 0.7809], ["Al", 0.1453, 0.001, 0.8783], ["O", 0.0301, 0.7356, 0.5319], ["Al", 0.8316, 0.1137, 0.7405], ["O", 0.1004, 0.4092, 0.638], ["N", 0.7742, 0.7021, 0.5236], ["O", 0.2099, 0.9017, 0.5212], ["N", 0.1702, 0.6598, 0.968], ["O", 0.5404, 0.0666, 0.5066], ["O", 0.3504, 0.08, 0.6058], ["O", 0.1814, 0.044, 0.9295], ["Al", 0.3106, 0.7249, 0.9515], ["O", 0.4328, 0.854, 0.4977], ["O", 0.8333, 0.4366, 0.6323], ["O", 0.5423, 0.2307, 0.5698], ["O", 0.5802, 0.6959, 0.592], ["Al", 0.5101, 0.1552, 0.9182], ["N", 0.7003, 0.4359, 0.8393], ["O", 0.9088, 0.6104, 0.8826], ["O", 0.5821, 0.0264, 0.9398], ["O", 0.1006, 0.3019, 0.7517], ["N", 0.4882, 0.8826, 0.8753], ["N", 0.8006, 0.8101, 0.7176], ["O", 0.8861, 0.7181, 0.6016], ["O", 0.5856, 0.9496, 0.5778], ["O", 0.8922, 0.7761, 0.7975], ["O", 0.2693, 0.9486, 0.8543], ["Tm", 0.6844, 0.1061, 0.5678], ["N", 0.393, 0.3951, 0.4911], ["Al", 0.5394, 0.7657, 0.8394], ["O", 0.4892, 0.5214, 0.9131], ["O", 0.3528, 0.1998, 0.8033], ["Tm", 0.8406, 0.3731, 0.5605], ["Al", 0.1769, 0.0478, 0.5168], ["Tm", 0.9783, 0.6105, 0.8207], ["Al", 0.9005, 0.939, 0.7045], ["Al", 0.3435, 0.8228, 0.8624], ["O", 0.293, 0.3849, 0.9427], ["Tm", 0.6081, 0.2851, 0.8252], ["Tm", 0.1848, 0.1322, 0.7796], ["N", 0.2891, 0.6993, 0.7379], ["Tm", 0.9238, 0.3925, 0.7613], ["N", 0.9031, 0.9503, 0.4861], ["O", 0.0878, 0.5324, 0.7681], ["O", 0.0533, 0.7652, 0.7366], ["O", 0.3652, 0.8085, 0.5861], ["N", 0.3944, 0.7347, 0.8189], ["Tm", 0.4442, 0.8318, 0.7588], ["Al", 0.3411, 0.339, 0.8272], ["N", 0.7094, 0.548, 0.9371], ["N", 0.1017, 0.1008, 0.4708], ["O", 0.2778, 0.1668, 0.7194], ["N", 0.8764, 0.3395, 0.9655], ["O", 0.5798, 0.1406, 0.8672], ["Al", 0.8717, 0.7567, 0.6555], ["O", 0.688, 0.4809, 0.5633], ["O", 0.6115, 0.7915, 0.79], ["Al", 0.9102, 0.6608, 0.5493], ["O", 0.8371, 0.9748, 0.5788], ["Al", 0.9048, 0.7091, 0.741], ["O", 0.2272, 0.4087, 0.5605], ["Al", 0.6274, 0.3844, 0.7223], ["Tm", 0.4619, 0.6961, 0.5412], ["Tm", 0.635, 0.9943, 0.6786], ["O", 0.8555, 0.5783, 0.7698], ["Al", 0.4316, 0.3833, 0.9179], ["O", 0.8004, 0.0382, 0.8304], ["Al", 0.5181, 0.8853, 0.9315], ["N", 0.4674, 0.3739, 0.8573], ["N", 0.3853, 0.861, 0.9688], ["Tm", 0.4133, 0.9744, 0.5558], ["N", 0.2378, 0.8721, 0.6764], ["O", 0.572, 0.2799, 0.7583], ["Al", 0.6662, 0.752, 0.6873], ["N", 0.1884, 0.9555, 0.7653], ["N", 0.9608, 0.5183, 0.5575], ["O", 0.4222, 0.584, 0.6588], ["O", 0.8149, 0.2339, 0.8879], ["O", 0.6944, 0.0457, 0.7409]]}, "structure_after_r2scan": {"lattice_angstrom": [[11.782, 0.0, 0.0], [0.0, 11.782, 0.0], [0.0, 0.0, 32.016]], "sites_fractional": [["Ga", 0.0155, 0.998, 0.4439], ["In", 0.2443, 0.2279, 0.465], ["Ga", 0.9274, 0.4917, 0.4436], ["In", 0.2724, 0.7587, 0.473], ["Ga", 0.504, 0.9615, 0.4628], ["In", 0.7544, 0.2729, 0.4602], ["Ga", 0.475, 0.4825, 0.458], ["In", 0.8075, 0.8046, 0.4698], ["As", 0.1024, 0.3815, 0.421], ["As", 0.3901, 0.1158, 0.4165], ["As", 0.1312, 0.8535, 0.4122], ["As", 0.3827, 0.6321, 0.4151], ["As", 0.6033, 0.3677, 0.4131], ["As", 0.8813, 0.1397, 0.4111], ["As", 0.6307, 0.8606, 0.4175], ["As", 0.8687, 0.6551, 0.4087], ["Ga", 0.0004, 0.2547, 0.3674], ["In", 0.2512, 0.9985, 0.369], ["Ga", 0.007, 0.7515, 0.3648], ["In", 0.2463, 0.5041, 0.3712], ["Ga", 0.4938, 0.2397, 0.3673], ["In", 0.7463, 0.0011, 0.3697], ["Ga", 0.5021, 0.7478, 0.3692], ["In", 0.7431, 0.4979, 0.3678], ["As", 0.1151, 0.125, 0.322], ["As", 0.385, 0.375, 0.322], ["As", 0.1151, 0.625, 0.322], ["As", 0.385, 0.875, 0.322], ["As", 0.6151, 0.125, 0.322], ["As", 0.885, 0.375, 0.322], ["As", 0.6151, 0.625, 0.322], ["As", 0.885, 0.875, 0.322], ["Ga", 0.0, 0.0, 0.276], ["In", 0.25, 0.25, 0.276], ["Ga", 0.0, 0.5, 0.276], ["In", 0.25, 0.75, 0.276], ["Ga", 0.5, 0.0, 0.276], ["In", 0.75, 0.25, 0.276], ["Ga", 0.5, 0.5, 0.276], ["In", 0.75, 0.75, 0.276], ["As", 0.1151, 0.375, 0.23], ["As", 0.385, 0.125, 0.23], ["As", 0.1151, 0.875, 0.23], ["As", 0.385, 0.625, 0.23], ["As", 0.6151, 0.375, 0.23], ["As", 0.885, 0.125, 0.23], ["As", 0.6151, 0.875, 0.23], ["As", 0.885, 0.625, 0.23], ["Ga", 0.0, 0.25, 0.184], ["In", 0.25, 0.0, 0.184], ["Ga", 0.0, 0.75, 0.184], ["In", 0.25, 0.5, 0.184], ["Ga", 0.5, 0.25, 0.184], ["In", 0.75, 0.0, 0.184], ["Ga", 0.5, 0.75, 0.184], ["In", 0.75, 0.5, 0.184], ["As", 0.1151, 0.125, 0.138], ["As", 0.385, 0.375, 0.138], ["As", 0.1151, 0.625, 0.138], ["As", 0.385, 0.875, 0.138], ["As", 0.6151, 0.125, 0.138], ["As", 0.885, 0.375, 0.138], ["As", 0.6151, 0.625, 0.138], ["As", 0.885, 0.875, 0.138], ["Ga", 0.9978, 0.9983, 0.0898], ["In", 0.2545, 0.2444, 0.0904], ["Ga", 0.0002, 0.5038, 0.0921], ["In", 0.2385, 0.7604, 0.0931], ["Ga", 0.4984, 0.0011, 0.0923], ["In", 0.7482, 0.2503, 0.0926], ["Ga", 0.4989, 0.5031, 0.0956], ["In", 0.7663, 0.7347, 0.0899], ["As", 0.1223, 0.3831, 0.0487], ["As", 0.3865, 0.1198, 0.0396], ["As", 0.1226, 0.8868, 0.0401], ["As", 0.3628, 0.6091, 0.0555], ["As", 0.6241, 0.3938, 0.0489], ["As", 0.8778, 0.1245, 0.0436], ["As", 0.6125, 0.8626, 0.0503], ["As", 0.8978, 0.6119, 0.0385], ["Ga", 0.9911, 0.2809, 0.0059], ["In", 0.2716, 0.9809, 0.9842], ["Ga", 0.0524, 0.722, 0.9982], ["In", 0.2502, 0.4938, 0.9934], ["Ga", 0.5136, 0.2644, 0.0081], ["In", 0.7128, 0.0119, 0.0044], ["Ga", 0.4616, 0.7566, 0.015], ["In", 0.7777, 0.4542, 0.991], ["Tm", 0.844, 0.4151, 0.8936], ["O", 0.7748, 0.2103, 0.5199], ["Tm", 0.2644, 0.6178, 0.8086], ["Al", 0.2068, 0.8119, 0.7311], ["Tm", 0.4968, 0.1996, 0.6371], ["O", 0.3185, 0.433, 0.7977], ["N", 0.2745, 0.4405, 0.7102], ["O", 0.0576, 0.8706, 0.8843], ["Tm", 0.7884, 0.2423, 0.6586], ["Al", 0.3392, 0.4721, 0.5334], ["N", 0.6392, 0.6361, 0.8604], ["O", 0.1238, 0.7181, 0.8289], ["Tm", 0.0006, 0.886, 0.5435], ["Tm", 0.1449, 0.5836, 0.7043], ["O", 0.6698, 0.1135, 0.6365], ["O", 0.0411, 0.2781, 0.8957], ["O", 0.6218, 0.7535, 0.9468], ["O", 0.8846, 0.2075, 0.774], ["O", 0.0797, 0.0688, 0.5575], ["Al", 0.5925, 0.4873, 0.872], ["O", 0.1384, 0.5233, 0.8642], ["Tm", 0.7528, 0.0407, 0.8918], ["Al", 0.1255, 0.8048, 0.6464], ["O", 0.1052, 0.8751, 0.5992], ["Tm", 0.9527, 0.1376, 0.5153], ["Al", 0.575, 0.6081, 0.9452], ["O", 0.0747, 0.1979, 0.9684], ["O", 0.3843, 0.1283, 0.9097], ["Al", 0.7106, 0.5496, 0.5119], ["Tm", 0.4761, 0.1336, 0.7486], ["Tm", 0.2153, 0.2172, 0.9238], ["Tm", 0.4365, 0.0392, 0.8491], ["O", 0.692, 0.5905, 0.6705], ["Tm", 0.7005, 0.5732, 0.7961], ["O", 0.9994, 0.3045, 0.5224], ["N", 0.9304, 0.6065, 0.6851], ["N", 0.1671, 0.6515, 0.6325], ["Al", 0.105, 0.3788, 0.8612], ["N", 0.8009, 0.3724, 0.7149], ["Tm", 0.2964, 0.0292, 0.6724], ["Tm", 0.0047, 0.5324, 0.6248], ["Tm", 0.7683, 0.8879, 0.786], ["Tm", 0.1977, 0.2763, 0.6854], ["O", 0.5705, 0.5726, 0.493], ["Tm", 0.0996, 0.6845, 0.9009], ["O", 0.4335, 0.5097, 0.5745], ["O", 0.9839, 0.8552, 0.6643], ["O", 0.143, 0.1233, 0.6456], ["Al", 0.948, 0.9011, 0.9208], ["Tm", 0.7249, 0.8052, 0.5803], ["Tm", 0.396, 0.7481, 0.6526], ["O", 0.599, 0.3214, 0.6752], ["O", 0.8089, 0.4502, 0.4799], ["O", 0.5917, 0.4942, 0.7499], ["O", 0.8117, 0.87, 0.9009], ["Tm", 0.9403, 0.1685, 0.8357], ["Tm", 0.5932, 0.5196, 0.6132], ["Tm", 0.4243, 0.5382, 0.7221], ["O", 0.9772, 0.3835, 0.8296], ["N", 0.0898, 0.0635, 0.8352], ["Tm", 0.9796, 0.0463, 0.623], ["Al", 0.8115, 0.4978, 0.6802], ["O", 0.9174, 0.0489, 0.9298], ["Tm", 0.0566, 0.8807, 0.8036], ["N", 0.2887, 0.6203, 0.5196], ["O", 0.7397, 0.8164, 0.646], ["Tm", 0.0954, 0.4488, 0.5209], ["O", 0.4437, 0.6383, 0.9721], ["Tm", 0.2949, 0.4659, 0.6277], ["N", 0.3296, 0.2879, 0.6359], ["Tm", 0.4734, 0.2176, 0.5152], ["O", 0.9287, 0.9701, 0.758], ["Tm", 0.2379, 0.1895, 0.5898], ["O", 0.4867, 0.0613, 0.6866], ["Tm", 0.2026, 0.7344, 0.5673], ["Al", 0.2124, 0.404, 0.7604], ["Al", 0.9471, 0.2037, 0.9322], ["O", 0.9757, 0.7757, 0.9507], ["N", 0.8745, 0.0696, 0.6849], ["Tm", 0.7748, 0.6925, 0.9051], ["N", 0.5418, 0.2734, 0.9527], ["O", 0.2336, 0.3023, 0.8612], ["O", 0.8715, 0.1934, 0.5987], ["O", 0.2826, 0.7277, 0.9005], ["N", 0.5376, 0.8021, 0.6963], ["N", 0.3129, 0.1293, 0.5266], ["O", 0.4793, 0.9871, 0.7858], ["Al", 0.1557, 0.9853, 0.8785], ["O", 0.0393, 0.7148, 0.5316], ["Al", 0.8434, 0.096, 0.742], ["O", 0.1111, 0.4161, 0.6535], ["N", 0.7845, 0.6896, 0.5215], ["O", 0.1994, 0.8869, 0.5195], ["N", 0.18, 0.6507, 0.9695], ["O", 0.551, 0.0563, 0.5046], ["O", 0.363, 0.0588, 0.6103], ["O", 0.1853, 0.0312, 0.9298], ["Al", 0.3198, 0.7152, 0.9527], ["O", 0.432, 0.8475, 0.4971], ["O", 0.8335, 0.4204, 0.6312], ["O", 0.5523, 0.2095, 0.5728], ["O", 0.5931, 0.6808, 0.588], ["Al", 0.5255, 0.1413, 0.9251], ["N", 0.7181, 0.4252, 0.8426], ["O", 0.9215, 0.5942, 0.8834], ["O", 0.6022, 0.0132, 0.9481], ["O", 0.1237, 0.2824, 0.7553], ["N", 0.5038, 0.8691, 0.8791], ["N", 0.8094, 0.7928, 0.7181], ["O", 0.8925, 0.7043, 0.6018], ["O", 0.6018, 0.9366, 0.5756], ["O", 0.9018, 0.7567, 0.798], ["O", 0.2844, 0.938, 0.8568], ["Tm", 0.7015, 0.0917, 0.5703], ["N", 0.384, 0.3786, 0.4899], ["Al", 0.5524, 0.7511, 0.8421], ["O", 0.4981, 0.5106, 0.9155], ["O", 0.3728, 0.1851, 0.8077], ["Tm", 0.8474, 0.3605, 0.5631], ["Al", 0.189, 0.0372, 0.5168], ["Tm", 0.9925, 0.5913, 0.8207], ["Al", 0.9087, 0.9209, 0.706], ["Al", 0.3576, 0.8113, 0.8651], ["O", 0.3121, 0.37, 0.9485], ["Tm", 0.6344, 0.2671, 0.8312], ["Tm", 0.2071, 0.1111, 0.7819], ["N", 0.304, 0.681, 0.7383], ["Tm", 0.9451, 0.3755, 0.7606], ["N", 0.9122, 0.9451, 0.4853], ["O", 0.1049, 0.5096, 0.7688], ["O", 0.0656, 0.7408, 0.7368], ["O", 0.3762, 0.7946, 0.5848], ["N", 0.4073, 0.7249, 0.8214], ["Tm", 0.4527, 0.82, 0.7613], ["Al", 0.3611, 0.3226, 0.8329], ["N", 0.7166, 0.5325, 0.9372], ["N", 0.11, 0.1016, 0.4736], ["O", 0.301, 0.1522, 0.723], ["N", 0.8858, 0.3292, 0.9647], ["O", 0.5924, 0.1246, 0.8746], ["Al", 0.8772, 0.7416, 0.6564], ["O", 0.6973, 0.4665, 0.5575], ["O", 0.6238, 0.7728, 0.7921], ["Al", 0.9163, 0.6467, 0.5499], ["O", 0.8543, 0.9603, 0.5767], ["Al", 0.9158, 0.6892, 0.7406], ["O", 0.2273, 0.4018, 0.5624], ["Al", 0.6472, 0.364, 0.7271], ["Tm", 0.4702, 0.6828, 0.5388], ["Tm", 0.6504, 0.976, 0.6807], ["O", 0.8715, 0.5576, 0.7698], ["Al", 0.4486, 0.3706, 0.9212], ["O", 0.8082, 0.0305, 0.8304], ["Al", 0.5312, 0.871, 0.9353], ["N", 0.4889, 0.3549, 0.8627], ["N", 0.3946, 0.851, 0.9705], ["Tm", 0.4299, 0.9639, 0.5578], ["N", 0.2464, 0.8522, 0.6768], ["O", 0.5977, 0.2632, 0.7651], ["Al", 0.674, 0.7338, 0.6886], ["N", 0.2047, 0.9334, 0.7646], ["N", 0.9651, 0.505, 0.559], ["O", 0.4373, 0.5675, 0.6564], ["O", 0.8282, 0.2176, 0.8888], ["O", 0.7049, 0.0298, 0.7431]]}, "definitions": "The barrier for holes is the channel's valence edge less the insulator's, and that for electrons is the insulator's conduction edge less the channel's. By our own rule, the glass's valence edge passes over one filled level for every 20 anions, which in oxides usually puts it 0.2 to 0.7 eV under the highest, and with nitrogen can put it further. Its conduction edge passes over up to as many empty levels that are spread over fewer than ten atoms.", "run_times": ["r²SCAN and HSE06 on the channel's crystal in our DFT code (8 atoms): 279 s on 16 vCPUs (AMD EPYC).", "melt, quench and vibrations of the glass with PET-MAD, 6 runs (115 atoms): 2,224 to 2,923 s each on 4 vCPUs (AMD EPYC).", "r²SCAN relaxation of the glass in our DFT code, 6 runs (115 atoms): 216 to 487 s each on 16 vCPUs (AMD EPYC, Intel Xeon).", "levels of the glass in our DFT code, once with HSE06 and twice with dielectric-dependent PBE0, 6 runs (115 atoms): 228 to 716 s each on 16 vCPUs (AMD EPYC, Intel Xeon).", "melt and quench of the insulator on the channel with PET-MAD, 10 runs (253 atoms): 546 to 1,630 s each on 16 vCPUs (AMD EPYC, Intel Xeon).", "r²SCAN relaxation of the stack in our DFT code, 10 runs (253 atoms): 312 to 1,015 s each on 16 vCPUs (Intel Xeon)."]}